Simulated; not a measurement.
{"formula": "Cd(OH)2", "space_group": "Cm", "property": "infrared spectrum", "method": {"name": "r²SCAN, from the harmonic vibrations at Γ and the Born charges", "program": "dft", "known_error": "In our tests of r²SCAN on 200 measured infrared and Raman lines of 41 crystals, half of the frequencies were within 1.6% and nine in ten within 7%, soft ones worst, but no intensity was compared with a measurement."}, "notes": ["By symmetry, the optical modes are 15A′ + 12A″, seen in both Raman and infrared spectra.", "Only a few kinds of bond are examined in naming a mode's motion, so it may also stretch others.", "The lines are at their harmonic, transverse frequencies. Stability away from Γ wasn't calculated. Intensities are areas, averaged over directions and for a mole of the formula as it's written. A relative one has the largest as 100. Brackets give the direction of the field that is absorbed. Only the main shares of the kinetic energy are given.", "Harmonic stretches of bonds to H lie several per cent above the real ones.", "The remaining notes are on the crystal's structure and ground state.", "The gap of an oxide of Zn, Cd, In or tetravalent Sn in r²SCAN is often half the real one."], "caution": "The crystal's structure or ground state is in some doubt; see the notes after the results.", "values": {"infrared_active_lines": 27, "strongest_line_cm-1": 3401, "its_intensity_km_per_mol": 752, "total_intensity_km_per_mol": 2587, "highest_polar_longitudinal_frequency_cm-1": 3777, "lines": [{"frequency_cm-1": 71, "symmetry": "A″ (∥ b)", "relative_intensity": 0, "raman_active": true, "kinetic_energy": "Cd 89%"}, {"frequency_cm-1": 107, "symmetry": "A″ (∥ b)", "relative_intensity": 0, "raman_active": true, "kinetic_energy": "Cd 94%"}, {"frequency_cm-1": 129, "symmetry": "A′ (⊥ b)", "relative_intensity": 0, "raman_active": true, "kinetic_energy": "Cd 74%, O 24%"}, {"frequency_cm-1": 160, "symmetry": "A′ (⊥ b)", "relative_intensity": 3, "raman_active": true, "kinetic_energy": "O 82%", "motion": "shifts OH groups"}, {"frequency_cm-1": 187, "symmetry": "A″ (∥ b)", "relative_intensity": 8, "raman_active": true, "kinetic_energy": "O 89%", "motion": "shifts OH groups"}, {"frequency_cm-1": 227, "symmetry": "A′ (⊥ b)", "relative_intensity": 9, "raman_active": true, "kinetic_energy": "O 90%", "motion": "shifts OH groups"}, {"frequency_cm-1": 245, "symmetry": "A′ (⊥ b)", "relative_intensity": 6, "raman_active": true, "kinetic_energy": "O 88%", "motion": "shifts OH groups"}, {"frequency_cm-1": 259, "symmetry": "A′ (⊥ b)", "relative_intensity": 9, "raman_active": true, "kinetic_energy": "O 72%, Cd 25%", "motion": "shifts OH groups"}, {"frequency_cm-1": 263, "symmetry": "A″ (∥ b)", "relative_intensity": 23, "raman_active": true, "kinetic_energy": "O 80%, Cd 17%", "motion": "shifts OH groups"}, {"frequency_cm-1": 296, "symmetry": "A′ (⊥ b)", "relative_intensity": 26, "raman_active": true, "kinetic_energy": "O 83%", "motion": "shifts OH groups"}, {"frequency_cm-1": 309, "symmetry": "A″ (∥ b)", "relative_intensity": 0, "raman_active": true, "kinetic_energy": "O 86%", "motion": "shifts OH groups"}, {"frequency_cm-1": 313, "symmetry": "A′ (⊥ b)", "relative_intensity": 6, "raman_active": true, "kinetic_energy": "O 90%", "motion": "shifts OH groups"}, {"frequency_cm-1": 334, "symmetry": "A″ (∥ b)", "relative_intensity": 0, "raman_active": true, "kinetic_energy": "O 88%", "motion": "shifts OH groups"}, {"frequency_cm-1": 378, "symmetry": "A′ (⊥ b)", "relative_intensity": 6, "raman_active": true, "kinetic_energy": "O 94%", "motion": "shifts OH groups"}, {"frequency_cm-1": 439, "symmetry": "A″ (∥ b)", "relative_intensity": 3, "raman_active": true, "kinetic_energy": "O 94%", "motion": "shifts OH groups"}, {"frequency_cm-1": 615, "symmetry": "A″ (∥ b)", "relative_intensity": 4, "raman_active": true, "kinetic_energy": "H 92%", "motion": "turns OH groups"}, {"frequency_cm-1": 638, "symmetry": "A′ (⊥ b)", "relative_intensity": 10, "raman_active": true, "kinetic_energy": "H 95%", "motion": "turns OH groups"}, {"frequency_cm-1": 667, "symmetry": "A″ (∥ b)", "relative_intensity": 19, "raman_active": true, "kinetic_energy": "H 94%", "motion": "turns OH groups"}, {"frequency_cm-1": 709, "symmetry": "A′ (⊥ b)", "relative_intensity": 18, "raman_active": true, "kinetic_energy": "H 95%", "motion": "turns OH groups"}, {"frequency_cm-1": 918, "symmetry": "A″ (∥ b)", "relative_intensity": 0, "raman_active": true, "kinetic_energy": "H 97%", "motion": "turns OH groups"}, {"frequency_cm-1": 943, "symmetry": "A″ (∥ b)", "relative_intensity": 1, "raman_active": true, "kinetic_energy": "H 96%", "motion": "turns OH groups"}, {"frequency_cm-1": 949, "symmetry": "A′ (⊥ b)", "relative_intensity": 5, "raman_active": true, "kinetic_energy": "H 96%", "motion": "turns OH groups"}, {"frequency_cm-1": 976, "symmetry": "A′ (⊥ b)", "relative_intensity": 14, "raman_active": true, "kinetic_energy": "H 96%", "motion": "turns OH groups"}, {"frequency_cm-1": 3401, "symmetry": "A″ (∥ b)", "relative_intensity": 100, "raman_active": true, "kinetic_energy": "H 94%", "motion": "stretches O–H"}, {"frequency_cm-1": 3437, "symmetry": "A′ (⊥ b)", "relative_intensity": 62, "raman_active": true, "kinetic_energy": "H 94%", "motion": "stretches O–H"}, {"frequency_cm-1": 3729, "symmetry": "A′ (⊥ b)", "relative_intensity": 5, "raman_active": true, "kinetic_energy": "H 94%", "motion": "stretches O–H"}, {"frequency_cm-1": 3775, "symmetry": "A′ (⊥ b)", "relative_intensity": 6, "raman_active": true, "kinetic_energy": "H 94%", "motion": "stretches O–H"}]}, "structure": {"cell": {"a": 6.721, "b": 10.226, "c": 3.428, "beta": 122.06}, "sites": [["Cd", "4b", 0, 0.1529, 0], ["O", "2a", 0.1119, 0, 0.6022], ["O", "2a", 0.688, 0, 0.6288], ["O", "4b", 0.3821, 0.2194, 0.3792], ["H", "2a", 0.2813, 0, 0.7776], ["H", "2a", 0.6747, 0, 0.3335], ["H", "4b", 0.4813, 0.141, 0.4766]], "relaxed_in": "r²SCAN", "starting_structure": "a calculated one from the Materials Project"}, "ground_state": {"method": "r²SCAN", "program": "dft", "energy_above_hull_meV_per_atom": 0, "magnetic_order": "none"}, "notes_on_the_results": {"notes": ["The Born charges, as means over directions and each element's atoms, are 2.33 for Cd, −1.58 for O and 0.41 for H. A line's dipole needn't follow from the mean Born charges, since their principal values run from −1.86 to −0.90 for O and from 0.21 to 1.07 for H.", "The remaining notes are on the crystal's structure and ground state.", "The crystal's relaxation moved far from the starting structure."]}, "run_times": {"this_property": ["r²SCAN DFPT Γ-point phonons, permittivity and Born charges with their ground state (10 atoms, 144 k-points, further k-points of its own for the field's response): 54 s on 16 vCPUs (Intel Xeon)."]}}